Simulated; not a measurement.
{"formula": "K2Zn(SeO4)2·6H2O", "space_group": "P2_1/c", "property": "spin–orbit splittings at the band edges", "method": {"name": "r²SCAN with spin–orbit coupling", "program": "dft", "known_error": "In our tests on 11 semiconductors with no atom heavier than tellurium, r²SCAN's split-off energies were typically 5% under the measured ones (in Carrier and Wei, arXiv:cond-mat/0403409), while its gaps are usually too narrow, and its spin splittings have had only one test against measurement (Sakano et al., arXiv:1205.3005)."}, "notes": ["The bands, and so the gap, were made self-consistent with spin–orbit coupling, with no atom moved.", "The crystal has an inversion, which with time reversal keeps every level twofold, so no band's spins are split.", "Coordinates of k are in the reciprocal axes of the conventional cell.", "The remaining notes are on the crystal's structure and ground state.", "The gap in r²SCAN is typically 20 to 30% too narrow, by our tests."], "values": {"r²SCAN_gap_without_the_coupling_eV": 4.57, "r²SCAN_gap_with_the_coupling_eV": 4.57, "valence_top_at": "zone-boundary point k = (0.5, 0, 0)", "conduction_bottom_at": "Γ", "valence_spin_splitting_meV": 0, "valence_spin_splitting_coefficient_α_eV_Å": 0, "conduction_spin_splitting_meV": 0, "conduction_spin_splitting_coefficient_α_eV_Å": 0}, "structure": {"cell": {"a": 6.276, "b": 12.31, "c": 9.136, "beta": 103.8}, "sites": [["K", "4e", 0.3403, 0.1619, 0.639], ["Zn", "2a", 0, 0, 0], ["H", "4e", 0.0048, 0.1885, 0.8594], ["H", "4e", 0.0732, 0.5991, 0.7646], ["H", "4e", 0.0982, 0.1229, 0.2516], ["H", "4e", 0.3173, 0.0834, 0.2133], ["H", "4e", 0.3333, 0.6396, 0.5278], ["H", "4e", 0.3344, 0.5558, 0.3978], ["Se", "4e", 0.2766, 0.6334, 0.0856], ["O", "4e", 0.0329, 0.6742, 0.104], ["O", "4e", 0.0358, 0.1141, 0.8309], ["O", "4e", 0.1694, 0.111, 0.1685], ["O", "4e", 0.2544, 0.5683, 0.926], ["O", "4e", 0.2937, 0.5646, 0.4946], ["O", "4e", 0.3913, 0.5517, 0.2254], ["O", "4e", 0.4397, 0.7394, 0.0907]], "relaxed_in": "r²SCAN", "starting_structure": "a calculated one from the Materials Project"}, "ground_state": {"method": "r²SCAN", "program": "dft", "energy_above_hull_meV_per_atom": 0, "magnetic_order": "none"}, "notes_on_the_results": {"notes": ["Without the coupling, neither edge is a threefold level that lies clear of the other bands, so no split-off energy is given."]}, "run_times": {"this_property": ["r²SCAN+SOC single point with band energies (62 atoms, 12 k-points, with a search for the band edges over many further k-points): 52 s on 16 vCPUs (Intel Xeon)."]}}